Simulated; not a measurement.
{"fragment": "MoF5", "formula": "MoF5", "covered_by": "NH*, 12 in the cell, or 10.7 a nm²", "face": "Mo(110)", "about": "Part of a network of reactions for the thermal atomic layer deposition of Mo on itself. The slab was cut from the crystal at rev-vdW-DF2's lattice (a = 3.149 Å), and is 6.7 Å thick, with its lowest 50% of atoms held. In rev-vdW-DF2's tests of this slab with Cl, CO and an adatom, a finer k-mesh than the energies' moved an energy of adsorption by up to 0.03 eV (1.5%), a wider cell (where the site was the same) by 0.02 eV (0.8%), and more held layers by 0.02 eV (0.9%), where the percentages are of those energies' mean size. ", "method": "Plane-wave PAW DFT in our DFT code. rev-vdW-DF2 made the structures and vibrations, from starts that learned potentials proposed, and r²SCAN+rVV10, optB88-vdW and RPBE are single points on those structures. optB88-vdW is close kin to rev-vdW-DF2, so their agreement shows little. RPBE has no dispersion, so it binds large fragments too weakly, to the slab and to each other. A star marks what is adsorbed. Energies are electronic, with no zero-point energy unless they say so. PET-MAD ran with D3 dispersion. The slab is Mo64, with its lowest 32 atoms held, in a cell of 1.12 nm² by 25 Å, with a dipole correction. Its k-mesh is 2×2 shifted for structures and 3×3 for energies, which are extrapolated from a Gaussian smearing of 0.2 eV. Each energy had a search for lower electronic states. rev-vdW-DF2's also tested for a magnet, and the other methods have spin only where it found one. In a bond or a structure the slab's atoms are marked (s) and the layer's (l), and z is from the slab's highest atom under the layer alone. Atoms count as bonded within 1.22 times the sum of their covalent radii plus 0.1 Å, and hollows of different stacking aren't told apart. Wavenumbers are with the slab held still, so by the reduced mass the stretch of a bond to one of its atoms is too low, by up to about half where that atom is much the lighter. The layer is held still too, so the stretch of a heavy atom's bond to one of its light atoms can be several times too low. The layer's copies are spectators, and whatever the equation names is added to them. Every structure has that same count, which stay whole on the slab but are arranged anew, and its energy is taken against the layer alone, as its own search arranged it, which needn't be the lowest way. What is added can squeeze the spectators into the rest of a small cell, which can cost more than on a wide face at this coverage. Only a metal atom that is added, bare or in a complex, may bond to spectators, and not if one of its ligands is their like. Any other bond to one counts as another species, and so as another step. Whether such a layer would form, or last at a process's temperature, isn't tested here.", "the_layer_alone_in_rev-vdW-DF2": {"copies_by_their_bonds": {"N to 3 Mo": 8, "N to 4 Mo": 4}}, "known_errors": ["Against 9 binding energies of H, O and small molecules on Ru, Rh and Ir, derived from measurements, the mean absolute error was 0.33 eV (29% of the mean size) in rev-vdW-DF2, 0.49 (43%) in r²SCAN+rVV10, 0.33 (29%) in optB88-vdW and 0.29 (25%) in RPBE. In rev-vdW-DF2, all of them were too strong. RPBE's error is mostly that of NH₃ and two alkanes, which it binds too weakly or not at all. In rev-vdW-DF2, 7 differences between them of over 0.2 eV (0.61 on average) were 25% off, and 100% had the right sign. So rev-vdW-DF2 missed our pass mark (0.2 eV and 25%, with differences under 50% off and 85% right in sign). Trends between faces are barely tested. No measured case had a halogen, a precursor or a large ligand, or was on Mo or a compound.", "In all 26 whole reactions that were checked against tabulated enthalpies (of metal halides, carbonyls and RuO₄), all four methods put the way from the gaseous precursor to the film too far uphill, by a mean 1.6 to 1.9 eV a molecule (47% to 57% of the mean size). Their spread doesn't show this error, and how it's shared among the steps is unknown.", "That check is of clean faces. Among spectators only two values were checked, water's binding among O on Ru and CO's barrier to burning among O on Rh (with 0.44 of a layer, against the measured 0.5), and the mean absolute error was 0.18 eV (20% of the mean size) in rev-vdW-DF2, 0.33 (37%) in r²SCAN+rVV10, 0.18 (21%) in optB88-vdW and 0.27 (30%) in RPBE. These are too few for a pass.", "A lower arrangement may exist. A fragment that is no step's reactant has seldom had such a start.", "Of 161 random states and tops on covered faces, a search twice as long from another seed found one lower by over 0.1 eV for 29 (18%), by 1.12 eV at most, and only a higher one for 25. It found one for 1 of the 2 that had none.", "In 14 random cases with no spin in the narrower cells, VASP's r²SCAN+rVV10 gave the saddles' heights over their two ends within 0.008 eV of this program's on average (1.0% of their mean size), and 0.04 eV at worst."], "search": "The learned potential PET-MAD relaxed 56 starts, and then 32 changes to the lowest. The starts brought the free molecule down onto the layer or into a hole in it, or took its poses from the clean face, so a lower form may lie behind a barrier. Some were set aside, as it broke up (8 starts); two spectators came within bonding distance (1 start). Another learned potential relaxed the lowest again. DFT relaxed 6 of the proposed structures.", "reaction": "MoF5(g) → MoF5*", "its_energy_eV": {"covered": {"rev-vdW-DF2": -2.58, "r²SCAN+rVV10": -2.94, "optB88-vdW": -2.66, "RPBE": -0.87, "range": "2.07 eV, 91% of their mean size (0.36 eV without RPBE)", "signs": "agree"}, "clean": {"rev-vdW-DF2": -4.0, "r²SCAN+rVV10": -4.52, "optB88-vdW": -4.08, "RPBE": -2.62}}, "rise_from_the_clean_face_eV": {"rev-vdW-DF2": 1.42, "r²SCAN+rVV10": 1.58, "optB88-vdW": 1.42, "RPBE": 1.75, "range": "0.33 eV, 21% of their mean size (0.16 eV without RPBE)", "signs": "agree"}, "entrance": "PET-MAD pressed the molecule through the layer onto the slab and lifted it off in several ways, and DFT relaxed only the highest point of the lowest one or two, with the height of its centre held and springs that keep its bonds from stretching far, which can raise it. A point whose layer then moved by over 0.8 Å is passed over, so the easiest way in may be lower. It lay 4.2 Å from the slab, and at -1.10 eV against the free molecule in rev-vdW-DF2. So no clear barrier over the gas was seen, but the potential may hide one further in.", "in_rev-vdW-DF2": {"bonded": "Mo to 3 Mo; F to 1 Mo; F to 2 Mo; Mo to a spectator's N", "bonded_on_the_clean_face": "Mo to 4 Mo; F to 1 Mo (×4)", "bonds_to_the_slab_Å": {"Mo1–Mo(s)": [2.88, 2.92, 3.0], "F2–Mo(s)": [2.1], "F3–Mo(s)": [2.13, 2.44]}, "own_bonds_Å": {"Mo1–F2": 2.16, "Mo1–F3": 2.22, "Mo1–F4": 1.92, "Mo1–F5": 1.93, "Mo1–F6": 1.93}, "bader_charge_e": -1.31, "bader_charges_e": {"Mo1": 1.99, "F2": -0.7, "F3": -0.7, "F4": -0.63, "F5": -0.63, "F6": -0.64}, "work_function_eV": {"the_layer_alone": 2.9, "with_it": 4.71}, "wavenumbers_cm-1": "67 97 119 150 158 201 216 239 253 266 270 293 321 399 416 518 540 563", "to_the_nearest_spectators_Å": ["Mo1–N(l) 2.16", "F6–H(l) 2.00", "F5–H(l) 2.03"], "structure_Å": "Mo1 0.00 0.00 2.29; F2 2.00 -0.76 2.00; F3 -1.66 -1.37 1.74; F4 0.13 -1.49 3.50; F5 1.13 1.10 3.41; F6 -1.48 0.72 3.29; Mo(s) -0.59 -1.60 -0.08; Mo(s) -1.48 1.12 -0.07; Mo(s) 1.23 1.13 -0.05; Mo(s) 2.28 -1.45 0.03; Mo(s) -3.33 -1.52 -0.03; N(l) -0.13 1.91 1.28; H(l) -2.73 1.89 2.25; H(l) 2.50 1.97 2.20"}, "doubts": ["Some of these results are doubtful; see the notes after them."], "notes_on_the_results": {"doubts": ["In rev-vdW-DF2 1 of 6 starts of MoF5* didn't stay as they were. The lowest of those became MoF4* + F*, 0.72 eV above the given state, which may be short-lived.", "On PET-MAD 8 of 56 starts of MoF5* broke up, so it may split where it reaches the slab, as most of those starts put it in a ready hole in the layer. Its state is only the lowest that stayed whole.", "In rev-vdW-DF2 4 of 5 starts of MoF5* on the clean face didn't stay as they were. The lowest of those became MoF4* + F*, 0.76 eV below the given state, which may be short-lived.", "On PET-MAD 55 of 64 starts of MoF5* on the clean face broke up, so it may split as it lands. Its state is only the lowest that stayed whole."]}, "run_times": ["a search for a fragment's layers with the learned potential PET-MAD (100 atoms): 1,037 s on 16 vCPUs (AMD EPYC).", "anneals by molecular dynamics, and relaxations with a learned potential, and not DFT (88 atoms): 86 s on one shared H100.", "relaxations with a learned potential, and not DFT, 2 runs (88 to 94 atoms): 1 to 2 s each on one shared H100.", "rev-vdW-DF2 relaxation of a slab in our DFT code, 11 runs (88 to 94 atoms): 40 to 616 s each on 16 vCPUs (AMD EPYC, Intel Xeon).", "rev-vdW-DF2 single point on a slab in our DFT code, with a search for lower electronic states, 7 runs (88 to 94 atoms): 22 to 1,275 s each on 16 vCPUs (AMD EPYC, Intel Xeon).", "a search for a fragment's poses with the learned potential PET-MAD (70 atoms): 391 s on 16 vCPUs (AMD EPYC).", "a search for a fragment's poses among spectators with the learned potential PET-MAD (94 atoms): 898 s on 16 vCPUs (AMD EPYC).", "r²SCAN+rVV10 single point on a slab in our DFT code, with a search for lower electronic states, 4 runs (88 to 94 atoms): 134 to 537 s each on 16 vCPUs (AMD EPYC).", "optB88-vdW single point on a slab in our DFT code, with a search for lower electronic states, 4 runs (88 to 94 atoms): 40 to 297 s each on 16 vCPUs (AMD EPYC, Intel Xeon).", "RPBE single point on a slab in our DFT code, with a search for lower electronic states, 4 runs (88 to 94 atoms): 40 to 320 s each on 16 vCPUs (AMD EPYC).", "rev-vdW-DF2 force constants of an adsorbate by finite differences in our DFT code (94 atoms): 645 s on 16 vCPUs (AMD EPYC).", "rev-vdW-DF2 relaxation with a molecule's height held in our DFT code, with the learned potential PET-MAD choosing the steps, 2 runs (94 atoms): 164 to 319 s each on 16 vCPUs (AMD EPYC)."]}